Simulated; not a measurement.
{"material": "amorphous As₂₅Sb₅Se₄₁.₃Te₂₈.₇", "family": "chalcogenide glasses", "design": {"Ge": 0, "As": 25, "Sb": 5, "Si": 0, "Ga": 0, "chalcogens": {"Se": 59, "Te": 41}}, "nominal_atomic_percent": {"As": 25, "Sb": 5, "Se": 41.3, "Te": 28.7}, "method": "One small cell of this glass, which a learned potential quenched from the melt. r²SCAN-D3 in the DFT code relaxed the atoms without spin, in a cell whose volume the potential had set, and HSE06 was run on the result. A gap lies between a cell's highest filled and lowest empty levels at Γ. The gap without tail states leaves about four orbitals per hundred atoms out of each band. The formation energy is from the elements' crystals, with no correction. The quench is many orders of magnitude faster than any real melt's, and the glass has no hydrogen or pores, so a deposited film may be denser or lighter. This composition may crystallise or unmix when it is really melted. In tests r²SCAN-D3 lowered the potential's resting cells by 20 to 75 meV/atom, so the potential's structures are approximate. No glass with Sb and without Ge was compared with measurements. In such selenides this potential has given Sb four Se at 2.72 Å, where measured Ge–Ga–Sb–Se glasses have three at 2.58 Å, so this network may be its artefact.", "check_against_measurements": "None of these values has been checked against measurements.", "atoms_in_the_cell": {"As": 20, "Sb": 4, "Se": 33, "Te": 23}, "shows_crystalline_order": false, "formation_energy_ev_per_atom": 0.002, "r2scan_gap_ev": 0.753, "r2scan_gap_without_tail_states_ev": 1.29, "hse06_gap_ev": 1.098, "hse06_gap_without_tail_states_ev": 1.72, "relaxation": {"converged": true, "steps": 38, "energy_change_ev": -3.394, "largest_force_left_ev_per_angstrom": 0.05}, "structure_from_the_learned_potential": {"cubic_cell_side_angstrom": 13.695, "positions_angstrom": {"As": [[11.045, 11.525, 1.828], [0.595, 8.83, 13.275], [0.986, 5.392, 3.365], [7.673, 8.948, 12.381], [0.304, 12.17, 5.888], [8.773, 5.35, 12.645], [8.988, 6.646, 4.523], [0.801, 10.183, 2.923], [1.63, 6.656, 10.084], [5.319, 2.381, 5.839], [10.861, 1.454, 10.031], [8.007, 3.653, 2.488], [8.446, 4.222, 4.912], [3.901, 9.425, 12.232], [11.885, 4.955, 5.739], [8.119, 9.29, 1.905], [0.304, 3.341, 11.158], [8.863, 13.116, 7.41], [2.626, 13.021, 1.238], [2.144, 1.244, 7.647]], "Sb": [[2.46, 10.194, 8.35], [8.172, 4.074, 9.425], [3.769, 8.173, 3.638], [10.49, 0.826, 4.11]], "Se": [[0.405, 4.772, 9.17], [8.961, 6.341, 10.466], [13.286, 1.3, 10.09], [10.555, 3.398, 8.65], [13.601, 8.207, 1.806], [11.853, 3.745, 12.249], [1.601, 2.749, 0.465], [3.372, 5.602, 3.46], [4.529, 2.225, 3.523], [9.583, 8.559, 0.122], [2.665, 7.551, 13.14], [4.41, 13.191, 13.283], [1.515, 8.846, 4.797], [6.976, 9.912, 5.6], [0.584, 12.832, 13.665], [12.751, 7.396, 12.045], [8.461, 1.182, 5.821], [6.246, 4.651, 5.713], [11.296, 6.297, 3.839], [7.514, 0.444, 9.138], [6.652, 10.388, 0.338], [11.109, 13.532, 8.209], [11.499, 11.788, 5.796], [9.051, 7.091, 6.944], [8.118, 3.168, 11.871], [0.513, 0.882, 5.866], [2.875, 10.623, 1.607], [1.068, 7.969, 8.155], [0.571, 5.196, 5.731], [9.18, 12.789, 2.647], [0.354, 11.786, 8.236], [10.22, 2.785, 2.293], [3.215, 3.192, 6.703]], "Te": [[11.9, 11.497, 11.531], [6.193, 11.796, 4.031], [4.117, 2.984, 11.023], [11.352, 9.984, 4.013], [5.06, 8.651, 9.913], [6.657, 1.347, 2.496], [12.958, 13.361, 2.145], [4.19, 6.05, 9.582], [12.605, 5.594, 0.16], [6.338, 6.559, 13.058], [8.615, 10.11, 8.78], [6.689, 7.021, 2.124], [0.923, 2.74, 2.921], [5.098, 8.286, 6.179], [9.659, 12.719, 12.505], [11.035, 9.446, 9.875], [1.894, 10.763, 11.101], [3.286, 0.28, 11.148], [7.566, 12.045, 10.673], [3.559, 12.199, 4.848], [3.889, 3.792, 13.642], [11.532, 6.99, 7.456], [4.146, 13.127, 7.369]]}}, "structure_relaxed_by_dft": {"cubic_cell_side_angstrom": 13.695, "positions_angstrom": {"As": [[11.359, 11.517, 1.689], [0.563, 8.86, 13.024], [1.025, 5.641, 3.45], [7.355, 9.102, 12.743], [0.295, 11.976, 5.836], [8.676, 5.614, 13.074], [8.803, 6.346, 4.884], [0.83, 10.176, 2.833], [1.571, 6.455, 9.823], [5.23, 1.98, 5.633], [10.513, 1.675, 9.924], [7.766, 3.367, 2.398], [8.45, 3.496, 4.874], [3.935, 9.221, 11.989], [11.76, 5.354, 5.997], [8.21, 9.402, 2.256], [0.313, 3.05, 11.097], [8.214, 13.086, 8.234], [2.791, 12.937, 1.078], [2.193, 0.996, 7.651]], "Sb": [[2.504, 9.81, 8.014], [7.957, 4.495, 9.827], [4.011, 8.036, 3.51], [10.622, 0.995, 3.8]], "Se": [[0.461, 4.455, 9.113], [9.216, 6.531, 10.915], [12.956, 1.365, 9.747], [9.907, 3.528, 8.454], [13.322, 8.502, 1.521], [11.876, 3.636, 12.096], [1.783, 4.39, 0.136], [3.412, 5.504, 3.718], [4.476, 2.247, 3.302], [9.464, 8.948, 0.222], [2.64, 7.471, 13.027], [4.403, 12.906, 12.922], [1.678, 8.684, 4.536], [7.124, 9.782, 5.645], [0.779, 13.552, 13.553], [12.535, 7.525, 11.95], [8.564, 1.101, 5.323], [6.424, 4.042, 6.047], [10.98, 6.322, 3.917], [7.389, 0.426, 10.268], [6.405, 10.311, 0.952], [10.576, 13.55, 8.377], [11.565, 11.971, 5.608], [9.247, 7.285, 7.158], [8.175, 3.399, 12.206], [0.736, 0.68, 5.778], [2.697, 10.516, 1.211], [1.345, 7.447, 7.642], [0.279, 4.585, 5.504], [9.462, 12.732, 2.558], [0.257, 11.39, 8.118], [10.017, 2.806, 1.946], [3.353, 2.941, 6.8]], "Te": [[12.188, 11.618, 11.243], [6.43, 11.937, 4.223], [4.078, 2.69, 10.945], [11.551, 10.034, 3.973], [4.976, 8.324, 9.634], [6.426, 1.063, 2.184], [13.207, 13.416, 2.123], [4.145, 5.721, 9.578], [12.291, 5.579, 13.633], [6.221, 6.763, 13.365], [8.616, 10.522, 8.408], [7.311, 6.961, 2.7], [0.768, 3.317, 2.22], [5.209, 8.188, 6.078], [10.736, 13.534, 12.74], [10.345, 9.816, 10.542], [2.017, 10.51, 10.72], [3.068, 13.69, 10.924], [8.171, 12.831, 12.352], [3.805, 12.081, 4.814], [4.122, 3.309, 13.59], [11.803, 7.645, 7.354], [4.073, 12.828, 7.488]]}}, "run_times": ["a learned potential's quench at 0.5 K/ps in LAMMPS, 4 melts to a run, 4 runs (400 to 401 atoms): 5,746 to 7,289 s each on 4 vCPUs (AMD EPYC).", "a learned potential's quench of 6 small cells in LAMMPS (80 atoms): 158 s on 4 vCPUs (AMD EPYC).", "r²SCAN-D3 relaxation, 6 runs (80 atoms): 323 to 814 s each on 16 vCPUs (AMD EPYC, Intel Xeon).", "r²SCAN-D3 single point, 6 runs (80 atoms): 10 to 43 s each on 16 vCPUs (AMD EPYC, Intel Xeon).", "HSE06 single point, 6 runs (80 atoms): 30 to 77 s each on 16 vCPUs (AMD EPYC, Intel Xeon)."]}